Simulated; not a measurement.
{"formula": "PdS", "space_group": "P4_2/m", "property": "relaxed structure and ground state", "method": {"name": "optB86b-vdW", "program": "VASP 6.6.1", "in_general": "The crystal is relaxed with density functional theory in VASP, a plane-wave PAW code, using optB86b-vdW, a nonlocal van der Waals functional, with spin. DFT starts from a learned potential's guess (PET-MAD or PET-OMat) where that lies near the starting structure, and from the starting structure too where the guess goes far. A few collinear magnetic orders are tried wherever a moment survives, and the relaxation keeps the starting symmetry unless such an order lowers it. All this is at 0 K, for perfectly ordered crystals, without zero-point energy, spin–orbit coupling or a Hubbard U. VASP gives the energies, forces and stresses, and our own optimiser moves the atoms and the cell, with the stress corrected for the finite cutoff."}, "structure": {"cell": {"a": 6.466, "c": 6.638}, "sites": [["Pd", "2c", 0, 0.5, 0], ["Pd", "2e", 0, 0, 0.25], ["Pd", "4j", 0.4702, 0.2582, 0], ["S", "8k", 0.1942, 0.307, 0.2285]], "relaxed_in": "optB86b-vdW", "starting_structure": "a measured one from the Crystallography Open Database", "before_relaxation": {"space_group": "P4_2/m", "cell": {"a": 6.429, "c": 6.611}, "sites": [["Pd", "2c", 0, 0.5, 0], ["Pd", "2e", 0, 0, 0.25], ["Pd", "4j", 0.4678, 0.2571, 0], ["S", "8k", 0.1936, 0.3075, 0.229]]}}, "values": {"volume_Å3_per_atom": 17.35, "density_g_per_cm3": 6.63, "formation_energy_eV_per_atom": -0.411, "band_gap_eV": 0.0, "magnetic_order": "none"}, "measured": ["Measured at an unlisted temperature: a = 6.429 Å and c = 6.611 Å (Brese et al., Acta Crystallographica C, 1985; COD 9013399). The relaxed volume is 1.6% larger. In the measured cell, the relaxed fractional coordinates put every atom within 0.02 Å of its measured place."], "notes_on_the_results": {"notes": ["Relaxed PdS: space group P4_2/m, 16 atoms in the primitive cell, 17.35 Å³ per atom, 6.63 g/cm³", "Neighbours: Pd1 has 8 S (4 at 2.33 and 4 at 3.33 Å) [PdS₄ square, angles 81 to 99°]. Pd2 has 4 S at 2.35 Å [PdS₄ square]. Pd3 has 4 S (2 at 2.34 and 2 at 2.36 Å) [PdS₄ square, angles 80 to 101°]. S has 5 Pd (4 at 2.33 to 2.36 and 1 at 3.33 Å). The shortest Pd–Pd distance is 3.15 Å.", "Formation energy: −0.411 eV per atom, from fcc Pd (space group Fm-3m, ferromagnetic in optB86b-vdW, unlike the real metal) and orthorhombic S₈ (space group Fddd).", "Magnetism: no moments. No lower state came from starting with parallel spins.", "Band gap (optB86b-vdW): none, or under 0.05 eV, as the valence and conduction bands touch or nearly do. They are at most 0.03 eV apart, and the search goes no further. The density of states at the Fermi level, averaged over about 0.1 eV, is 0.02 per eV per atom."]}, "run_times": {"this_calculation": ["VASP, optB86b-vdW single point, 4 runs (16 atoms): from 44 s (96 k-points, light settings) to 2.0 min (180 k-points) on 32 vCPUs, summing to 5.1 min.", "The learned potential PET-OMat, finite-difference Hessian to precondition DFT's relaxation (16 atoms): 9 s on 4 vCPUs (Intel Xeon).", "VASP, optB86b-vdW relaxation (16 atoms, 96 k-points, 3 steps): 2.9 min on 32 vCPUs (Intel Xeon).", "VASP, optB86b-vdW single point with band energies (16 atoms, 144 k-points, bands at 306 k-points): 7.3 min on 32 vCPUs (AMD EPYC).", "Together these used 8.2 vCPU-hours."]}}